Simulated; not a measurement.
{"formula": "ScVRu2", "space_group": "Fm-3m", "property": "plasma frequency and Fermi velocity", "method": {"name": "r²SCAN", "program": "The DFT code and BoltzTraP2 26.3.1", "known_error": "In our tests on 28 metals, its plasma frequencies missed the measured ones by 13% in the median and were mostly too high, most of all in the magnets Fe and FeSn, at 1.7 and 2.6 times the measured."}, "notes": ["BoltzTraP2 interpolated the bands from 752 irreducible k-points. The sums over the Fermi surface are at 300 K, without spin–orbit coupling. The plasma frequency is Drude's, unscreened. All electrons are taken to have one mean free path λ, which isn't calculated. Correlations that make electrons heavier are left out."], "structure": {"cell": {"a": 6.158}, "sites": [["Sc", "4a", 0, 0, 0], ["V", "4b", 0.5, 0.5, 0.5], ["Ru", "8c", 0.25, 0.25, 0.25]], "relaxed_in": "r²SCAN", "starting_structure": "a calculated one from the Materials Project"}, "values": {"plasma_frequency_eV": 3.17, "rms_fermi_velocity_1e5_m_per_s": 5.51, "resistivity_times_mean_free_path_1e-16_ohm_m2": 28.7}, "ground_state": {"method": "r²SCAN", "program": "dft", "energy_above_hull_meV_per_atom": 21, "magnetic_order": "none"}, "notes_on_the_results": {"notes": ["On their own k-mesh, these sums have 0.18 states per eV and atom at the Fermi level.", "The remaining notes are on the crystal's structure and ground state.", "The crystal lies 21 meV per atom above another structure of this formula, one from OQMD in space group P4/mmm."]}, "run_times": {"this_property": ["r²SCAN single point with band energies, 7 runs (4 atoms, 9×9×9 k-mesh): from 5 s (bands at 56 k-points) to 10 s (bands at 752 k-points) on 4 vCPUs (AMD EPYC), summing to 55 s.", "BoltzTraP2, band interpolation and Boltzmann transport, 4 runs (4 atoms, 3 bands): from 4 s (56 irreducible k-points) to 12 s (752 irreducible k-points) on 4 vCPUs (AMD EPYC), summing to 26 s.", "Together these used 5.4 vCPU-minutes."]}}